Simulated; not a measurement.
{"formula": "La(SeH)2Cl", "space_group": "P2_1/m", "property": "Bader charges", "method": {"name": "r²SCAN, with Bader's analysis of the density", "program": "our DFT code", "known_error": "In our tests on over 100 crystals, our DFT code's and VASP's mean charges of an element differed by 0.01 e in the median, and by about 0.3 e at most, in perchlorates, where our DFT code's match a calculation with all the electrons."}, "notes": ["A Bader charge is not an oxidation state: in a salt it's usually smaller, and in an alloy it also counts how the atoms share the space.", "Our own script averages the atoms' charges, and gives any maximum of the density on a bond between two like atoms of a non-metal or metalloid to those atoms.", "The remaining notes are on the crystal's structure and ground state.", "The gap in r²SCAN is typically 20 to 30% too narrow, by our tests."], "structure": {"cell": {"a": 7.954, "b": 4.524, "c": 8.013, "beta": 115.88}, "sites": [["La", "2e", 0.1592, 0.25, 0.3387], ["H", "2e", 0.2754, 0.25, 0.8877], ["H", "2e", 0.592, 0.25, 0.8718], ["Se", "2e", 0.1058, 0.25, 0.9169], ["Se", "2e", 0.5766, 0.25, 0.683], ["Cl", "2e", 0.8203, 0.25, 0.4086]], "relaxed_in": "r²SCAN", "starting_structure": "a calculated one, made by putting other elements into a structure from the Materials Project or the Crystallography Open Database and relaxing it with the learned potential PET-OMat"}, "values": {"mean_charges_e": {"La": 1.98, "H": -0.08, "Se": -0.54, "Cl": -0.76}, "mean_basin_volumes_Å3": {"La": 21.1, "H": 8.7, "Se": 30.3, "Cl": 28.5}}, "ground_state": {"method": "r²SCAN", "program": "our DFT code", "energy_above_hull_meV_per_atom": 12, "magnetic_order": "none"}, "run_times": {"this_property": ["Our DFT code, r²SCAN single point with Bader charges (12 atoms, 144 k-points): 32 s on 4 vCPUs (Intel Xeon)."]}}